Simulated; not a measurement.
{"formula": "NaAc2PaSe6", "space_group": "R3", "property": "orbital make-up of the electronic states", "method": {"name": "r²SCAN+rVV10, with Löwdin's projections of the states", "program": "our DFT code", "known_error": "In our tests on 61 crystals, our DFT code and VASP agreed within 0.05 eV on a centre and 1 point on a share nine times in ten, but another choice of orbitals often changes a share by 10 to 60% of itself, and typically moves a centre by 0.1 eV, or by 0.3 for an early metal's d and 0.7 for a metal's p."}, "notes": ["Our DFT code projects the states on free atoms' orbitals, made orthogonal by Löwdin's method, and our own script averages over energy, so counts and shares are approximate.", "A shell's centre is the mean energy of the middle 80% of its filled states, over all its element's atoms, and its marks are the means around their 10% and 90% points. Its count includes its share of the bonds, so a formally empty shell has one too.", "In reality the 5f states of Pa are much changed by spin–orbit coupling and by correlation, which are left out, so their figures are only a rough guide.", "The shares of the highest filled and the lowest empty state are means over any states that are degenerate with them. Those within 0.3 eV can differ, since a flatter band nearby can outweigh that state.", "The rest of the states lies in shells that aren't named, such as most elements' outer s, or in no orbital, as between the atoms. Most metals' empty p shells aren't projected on, so their neighbours' counts and shares take in part of that weight.", "The d shells of Ac and Pa are wide enough to take in part of the neighbours' states, so their weight in the filled states can be too high.", "The f shell of Ac is empty in the free atom, so its count is mixed in from other states, and its weight in the filled states depends much on the projection.", "These states are calculated without spin–orbit coupling, which would split Se 4p.", "The remaining notes are on the crystal's structure and ground state.", "Few compounds of Pa have been made, so a missing competing phase is likelier than usual.", "The gap in r²SCAN+rVV10 is typically 20 to 30% too narrow, by our tests.", "With spin–orbit coupling a gap in r²SCAN+rVV10 is usually too narrow, so it needn't be nearer the real one than the gap without."], "structure": {"cell": {"a": 7.578, "c": 19.016}, "sites": [["Na", "3a", 0, 0, 0], ["Ac", "3a", 0, 0, 0.2132], ["Ac", "3a", 0, 0, 0.7228], ["Pa", "3a", 0, 0, 0.5092], ["Se", "9b", 0.0304, 0.7303, 0.5997], ["Se", "9b", 0.0585, 0.3305, 0.0994]], "relaxed_in": "r²SCAN+rVV10", "starting_structure": "a calculated one from the Alexandria database"}, "values": {"filled_shells": {"Ac 6d": {"electrons_per_atom": 1.7, "centre_eV": null, "lower_mark_eV": null, "upper_mark_eV": -0.6}, "Ac 5f": {"electrons_per_atom": 0.4, "centre_eV": -2.24, "lower_mark_eV": -11.1, "upper_mark_eV": -0.2}, "Pa 6d": {"electrons_per_atom": 2.7, "centre_eV": null, "lower_mark_eV": null, "upper_mark_eV": -1.2}, "Pa 5f": {"electrons_per_atom": 1.7, "centre_eV": -0.69, "lower_mark_eV": -2.2, "upper_mark_eV": -0.2}, "Se 4p": {"electrons_per_atom": 4.5, "centre_eV": -1.29, "lower_mark_eV": -2.6, "upper_mark_eV": -0.2}}, "shares_within_0.3_eV_of_the_valence_band_top_percent": {"Se 4p": 83, "Pa 5f": 8, "Ac 6d": 3, "Ac 5f": 3, "Pa 6d": 1, "the rest": 3}, "shares_within_0.3_eV_of_the_conduction_band_bottom_percent": {"Pa 5f": 93, "Ac 6d": 3, "Se 4p": 3, "the rest": 1}, "shares_of_the_highest_filled_state_percent": {"Se 4p": 89, "Ac 5f": 3, "Ac 6d": 3, "Pa 5f": 2, "Pa 6d": 1, "the rest": 3}, "shares_of_the_lowest_empty_state_percent": {"Pa 5f": 94, "Ac 6d": 4, "Se 4p": 1, "the rest": 1}}, "ground_state": {"method": "r²SCAN+rVV10", "program": "our DFT code", "energy_above_hull_meV_per_atom": 85, "magnetic_order": "none"}, "notes_on_the_results": {"notes": ["Part of Ac 6d lies far down, among the s bands, which pull its lower mark down to −11.2 eV, and can pull its centre too, which comes out at −2.77 eV, so neither is given as a value.", "Part of Pa 6d lies far down, among the s bands, which pull its lower mark down to −11.4 eV, and can pull its centre too, which comes out at −3.36 eV, so neither is given as a value.", "Energies are from the valence-band top, and states are counted down to −12 eV, or −17 for Ac 6d, Pa 6d and Se 4p. A shell may have gaps between its marks, so its centre is a mean and needn't be a level. Weight in a distant band can pull a mark far out, and the centre too."]}, "run_times": {"this_property": ["Our DFT code, r²SCAN+rVV10 single point with density of states (10 atoms, 4×4×4 k-mesh, 9×9×9 k-mesh for the density of states): 64 s on 16 vCPUs (Intel Xeon)."]}}